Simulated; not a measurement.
{"formula": "YNbO4", "space_group": "I4_1/a", "property": "spin–orbit splittings at the band edges", "method": {"name": "r²SCAN with spin–orbit coupling", "program": "dft", "known_error": "In our tests on 11 semiconductors with no atom heavier than tellurium, r²SCAN's split-off energies were typically 5% under the measured ones (in Carrier and Wei, arXiv:cond-mat/0403409), while its gaps are usually too narrow, and its spin splittings have had only one test against measurement (Sakano et al., arXiv:1205.3005)."}, "notes": ["The bands, and so the gap, were made self-consistent with spin–orbit coupling, with no atom moved.", "The crystal has an inversion, which with time reversal keeps every level twofold, so no band's spins are split.", "Coordinates of k are in the reciprocal axes of the conventional cell.", "The remaining notes are on the crystal's structure and ground state.", "A measured crystal that otherwise matches it is reported with a distortion to a lower symmetry, which the calculated one lacks.", "In a wide-gap oxide of Ti, V, Nb, Ta, Mo or W, the gap in r²SCAN is typically 0 to 15% below the measured edge of absorption, by our tests."], "values": {"r²SCAN_gap_without_the_coupling_eV": 4.36, "r²SCAN_gap_with_the_coupling_eV": 4.36, "valence_top_at": "zone-boundary point k = (0, 0, 1)", "conduction_bottom_at": "near k = (0.55, 0.42, 0)", "valence_spin_splitting_meV": 0, "valence_spin_splitting_coefficient_α_eV_Å": 0, "conduction_spin_splitting_meV": 0, "conduction_spin_splitting_coefficient_α_eV_Å": 0}, "measured": ["Measured on YNbO4 (monoclinic fergusonite, C2/c): band gap 4.55 eV (powder, UV-vis diffuse reflectance).", "Measured on YNbO4 (C2/c): optical gap 4.3 eV (luminescence excitation spectrum)."], "structure": {"origin_choice": 2, "cell": {"a": 5.198, "c": 10.983}, "sites": [["Y", "4a", 0, 0.25, 0.125], ["Nb", "4b", 0, 0.25, 0.625], ["O", "16f", 0.1774, 0, 0.2853]], "relaxed_in": "r²SCAN", "starting_structure": "a calculated one from the Materials Project"}, "ground_state": {"method": "r²SCAN", "program": "dft", "energy_above_hull_meV_per_atom": 0, "magnetic_order": "none"}, "notes_on_the_results": {"notes": ["Without the coupling, neither edge is a threefold level that lies clear of the other bands, so no split-off energy is given."]}, "run_times": {"this_property": ["r²SCAN+SOC single point with band energies (12 atoms, 75 k-points, with a search for the band edges): 48 s on 16 vCPUs (AMD EPYC)."]}}